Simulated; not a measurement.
{"formula": "Mg2Pd3Si", "space_group": "R-3m", "property": "relaxed structure and formation energy", "method": {"name": "r²SCAN", "program": "dft", "known_error": "On alloys and other crystals with few anions or none in our tests, it missed measured formation enthalpies by 0.05 eV per atom and volumes by 1.5% on average. Its competing phases and elements may have used any of our builds. Put on one zero, their energies agreed within 0.13 meV per atom in nine of ten, but about one magnetic run in fifty ended in another state."}, "notes": ["A learned potential took the relaxation's first steps, and DFT finished it. No distortion of lower symmetry was looked for, except any that an order of spins or orbitals brings, so the crystal may be unstable against one.", "The hull is built from a list of measured and predicted phases of these elements, in the same method. Most of those were relaxed by a learned potential and then loosely by DFT, which in a few left the potential's cell as it was.", "In our tests the cohesive energies of 22 transition metals missed by 0.4 eV per atom on average, and a compound carries its elements' errors in proportion.", "The states at the Fermi level are averaged over about 0.1 eV.", "The formation energy is relative to hcp Mg, fcc Pd (ferromagnetic in r²SCAN, unlike the real metal; the moments lower that metal by about 10 meV per Pd atom) and diamond Si.", "Our list of phases has no other structure of this formula, so none was compared."], "structure": {"cell": {"a": 5.427, "c": 11.268}, "sites": [["Mg", "6c", 0, 0, 0.3723], ["Pd", "9d", 0.5, 0, 0.5], ["Si", "3a", 0, 0, 0]], "relaxed_in": "r²SCAN", "before_relaxation": {"source": "a calculated one from the Alexandria database", "space_group": "R-3m", "cell": {"a": 5.475, "c": 11.342}, "sites": [["Mg", "6c", 0, 0, 0.3722], ["Pd", "9d", 0.5, 0, 0.5], ["Si", "3a", 0, 0, 0]]}}, "values": {"formation_energy_eV_per_atom": -0.689, "energy_above_hull_meV_per_atom": 8, "cohesive_energy_eV_per_atom": 4.09, "band_gap_eV": 0.0, "states_at_fermi_level_per_eV_per_atom": 0.18, "unenhanced_sommerfeld_coefficient_mJ_per_K2_per_mol_of_atoms": 0.42, "density_g_per_cm3": 6.86, "volume_Å3_per_atom": 15.97, "magnetic_order": "none", "dimensions_of_bonding": 3, "is_polar": false, "nearest_neighbours_Å": {"Pd–Si": 2.45, "Mg–Pd": 2.8}, "neighbours": {"Mg": "9 Pd (3 at 2.80 and 6 at 3.07 Å), 4 Mg (1 at 2.88 and 3 at 3.25 Å) and 3 Si at 3.16 Å", "Pd": "2 Si at 2.45 Å (180° apart), 4 Pd at 2.71 Å and 6 Mg (2 at 2.80 and 4 at 3.07 Å)", "Si": "6 Pd at 2.45 Å and 6 Mg at 3.16 Å [distorted icosahedron]"}, "lowest_mixture_of_other_formulas": [{"formula": "MgPd2Si", "space_group": "Cmcm", "share_of_atoms": 0.667, "formation_energy_eV_per_atom": -0.687, "structure_is_from": "OQMD"}, {"formula": "MgPd", "space_group": "Pm-3m", "share_of_atoms": 0.333, "formation_energy_eV_per_atom": -0.717, "structure_is_from": "the Materials Project"}], "energy_above_that_mixture_meV_per_atom": 8}, "notes_on_the_results": {"notes": ["The relaxed crystal is itself among the listed phases, one built by analogy with a form of Mg₂Ni₃Si.", "No lower state came from starting with parallel spins.", "Its electrons could fill whole bands, but these overlap the next by at least 0.72 eV."]}, "run_times": {"relaxation_and_ground_state": ["The learned potential PET-MAD, first guess at the structure, which DFT may not use (6 atoms): 18 s on 4 vCPUs (AMD EPYC).", "r²SCAN single point, 5 runs (6 atoms): from 5 s (7×7×7 k-mesh, light settings) to 10 s (10×10×10 k-mesh) on 4 vCPUs (AMD EPYC), summing to 35 s.", "r²SCAN relaxation (6 atoms, 500 k-points, 5 steps): 12 s on 4 vCPUs (AMD EPYC).", "r²SCAN single point with band energies (6 atoms, 8×8×8 k-mesh, bands at 241 k-points): 14 s on 4 vCPUs (AMD EPYC).", "Together these used 5.3 vCPU-minutes."]}}